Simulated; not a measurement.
{"formula": "Ni5Zn2Sb", "space_group": "I4/mmm", "property": "optical response and colour of a metal", "method": {"name": "r²SCAN", "program": "dft", "known_error": "In our tests on 21 metals, its reflectance near 633 nm missed the measured one by 4 percentage points in the median, but by 19 to 28 in copper, TiN and AuAl₂, and in an earlier test by 38 in VN."}, "notes": ["The spectrum is that of independent particles, without local fields or spin–orbit coupling. The free electrons' damping isn't calculated, but taken as 0.1 eV. The transitions between bands are smeared by 0.1 eV, and their lifetimes, which would smooth peaks and dips, are left out.", "A reflectance is a flat surface's at normal incidence, and the colour is that of its mirror reflection in daylight. They and ε are means over polarisations. The film is free-standing and has that mean ε, and the sunlight is AM1.5G. The sphere is far smaller than the wavelength, and a value for a range is a mean over photon energy.", "The lowest plasmon is taken as the first energy at which ε₁ rises through zero with an ε₂ under 2, or under 5 if that zero is sharp. The strongest peak of energy loss can lie far higher. Over 8 eV ε₁ often grazes zero, so the plasmon can be many eV wide, and another zero could have counted. Its energy hasn't been tested against measurement."], "values": {"unscreened_plasma_energy_of_free_electrons_eV": 4.59, "least_unscreened_plasma_energy_over_polarisations_eV": 4.32, "polarisation_of_plasmon_and_onset": "along c", "lowest_plasmon_eV": 16.8, "interband_onset_eV": null, "reflectance_percent": {"450 nm": 43, "550 nm": 57, "633 nm": 62, "650 nm": 63}, "permittivity_at_633_nm": {"ε1": -8.1, "ε2": 16}, "interband_ε2": {"0.5 eV": 59, "0.75 eV": 44, "1 eV": 35, "1.25 eV": 37, "1.5 eV": 29, "2 eV": 15, "3 eV": 8.3, "5 eV": 10}, "plasmonic_quality_−ε1/ε2_at_633_nm": 0.5, "colour_CIELAB": {"L*": 80, "a*": 0, "b*": 14, "C*": 14}, "sunlight_absorbed_by_an_opaque_piece_percent": 39, "daylight_through_a_10_nm_film_percent": 32, "width_of_hyperbolic_range_eV": 0.0, "absorption_of_a_small_sphere_in_water_um2_per_um3": {"400 to 700 nm": 23, "700 to 1350 nm": 4.4}, "mean_interband_ε2_from_800_to_2500_nm": 39}, "structure": {"cell": {"a": 3.724, "c": 13.932}, "sites": [["Ni", "2a", 0, 0, 0], ["Ni", "8g", 0, 0.5, 0.1295], ["Zn", "4e", 0, 0, 0.2465], ["Sb", "2b", 0, 0, 0.5]], "relaxed_in": "r²SCAN", "starting_structure": "a calculated one from the Alexandria database"}, "ground_state": {"method": "r²SCAN", "program": "dft", "energy_above_hull_meV_per_atom": 27, "magnetic_order": "none"}, "notes_on_the_results": {"notes": ["The free electrons' plasma energy is 4.59 eV (4.3 across c and 5.1 along c). The plasmon is given for light polarised along c, where the crystal conducts best. That polarisation's ε₁ first rises through zero at 3.25 eV, but with an ε₂ of 8.7 that is too damped to count as a plasmon. The lowest zero that is sharp, or has little loss, is the plasmon at 16.80 eV.", "Up to 8 eV, the mean ε₂ of the transitions between bands has a local peak of 12 at 4.2 eV. For light polarised along c, the ε₂ of the transitions between bands is already over 1 at 0.3 eV, the lowest energy that is looked at, so no onset is given. A clear window, in which it stays under 1 just above the plasmon, is looked for only where the plasmon lies under 5 eV.", "At 633 nm, depending on the polarisation, it reflects 59% across c and 67% along c, a contrast of 8 points.", "The absorption of a small sphere of it in water has no strong, clear peak between 0.5 and 5 eV, but rises to 50 μm² per μm³ by 5 eV. The sphere's plasmon needs ε₁ near −3.5 and a small ε₂.", "From 2.79 eV to 3.25 eV, ε₁ is negative for one polarisation and positive for another, and that is the widest of several such stretches. But to count as hyperbolic it has to be larger in size than ε₂ in both, and no such range is 0.05 eV wide. Within that stretch it comes nearest at 2.96 eV, where ε is 0.90 + 8.2i across c and −0.96 + 8.9i along c."]}, "run_times": {"this_property": ["r²SCAN single point with independent-particle optics (8 atoms, 576 k-points, 123 bands, k·p interpolation between the k-points): 99 s on 4 vCPUs (AMD EPYC)."]}}